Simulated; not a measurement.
{"formula": "CaAu2Ga4", "space_group": "Pnma", "property": "electric field gradients and quadrupole couplings", "method": {"name": "r²SCAN", "program": "dft", "known_error": "In our tests on 74 crystals, 83 quadrupole couplings of various elements lay typically 10% from the measured ones, and within 25% four times in five, though small ones can be far off."}, "notes": ["Spin–orbit coupling is left out, which can move the gradients at and beside Au. In our tests it moved some heavy elements' by next to nothing, and Bi's in Bi₂Se₃ by over half."], "caution": "Some of these results are doubtful; see the notes after them.", "structure": {"cell": {"a": 17.031, "b": 4.378, "c": 7.03}, "sites": [["Ca", "4c", 0.1437, 0.25, 0.0316], ["Au", "4c", 0.2128, 0.25, 0.5413], ["Au", "4c", 0.4658, 0.25, 0.7448], ["Ga", "4c", 0.0604, 0.25, 0.4615], ["Ga", "4c", 0.3142, 0.25, 0.2403], ["Ga", "4c", 0.3145, 0.25, 0.8383], ["Ga", "4c", 0.4611, 0.25, 0.3642]], "relaxed_in": "r²SCAN", "starting_structure": "a calculated one from the Alexandria database"}, "values": {"sites": null}, "ground_state": {"method": "r²SCAN", "program": "dft", "energy_above_hull_meV_per_atom": 12, "magnetic_order": "none"}, "notes_on_the_results": {"notes": ["The gradients are for atoms at rest. Vzz is the tensor's principal value of largest size, in 10²¹ V/m², and η its asymmetry. C_Q is the size of eQVzz/h, for ¹⁹⁷Au, which has spin 3/2 and Q = +547 mb (Stone, IAEA, INDC(NDS)-0833, 2021). A site's number counts its element's sites in the structure's order. None is given as a value, since a gradient at Au didn't settle.", "At Au1, Vzz = −9.31 along b and η = 0.56, so ¹⁹⁷Au has C_Q = 123 MHz and its NQR line at 64.7 MHz. A coarser mesh of k-points changes it by 9%.", "The gradient at Au2 didn't settle, since its Vzz of about +2.16 changes by 0.95 on a coarser mesh of k-points.", "By Löwdin's projections, Au1's d orbitals hold 9.51 electrons, and dxy + dx²−y² − (dxz + dyz)/2 − dz² is +0.04, with z along the axis of Vzz. These counts move charge from anions to cations, so they compare only between sites with like neighbours, and to about 0.03 electron. A positive imbalance makes Vzz more positive, but uneven p orbitals, which aren't counted, often outweigh it.", "Vzz at other sites: Ca +1.65, Ga1 −3.01, Ga2 +4.12 (with η = 0.80, so of unsure sign), Ga3 −3.67 (with η = 0.82, so of unsure sign), Ga4 +3.51.", "At another element's site that isn't called unsure, a coarser mesh of k-points may change the gradient by up to a quarter, or by 0.04 × 10²¹ V/m² where it is small."]}, "run_times": {"this_property": ["r²SCAN single point with electric field gradients, 2 runs (28 atoms, 800 eV cutoff): 1.7 min (100 k-points) and 3.4 min (192 k-points) on 16 vCPUs (Intel Xeon).", "r²SCAN single point (28 atoms, 160 k-points): 63 s on 16 vCPUs (Intel Xeon).", "Together these used 98 vCPU-minutes."]}}